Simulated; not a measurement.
{"formula": "Hf2TiPd4As4", "space_group": "Pm", "property": "Seebeck coefficient against doping and temperature", "of": {"carriers": "electrons"}, "method": {"name": "Boltzmann equation at a constant relaxation time, on HSE06's bands with spin–orbit coupling, as our own script fitted them to its levels and r²SCAN's", "program": "The DFT code and BoltzTraP2 26.3.1", "known_error": "In our tests on five undoped semimetals at 300 K, it had the wrong sign in two, and missed the measured coefficients by 8 to 79 μV/K, while it gave another, Fe₂VAl, a false gap of about 1 eV. In later tests with the DFT code on ScAs and WSi₂, whose bands overlap by over 1 eV, it had the right signs, and missed their small coefficients by up to 7 μV/K. Our only test on a doped crystal whose bands overlap by over 0.1 eV in r²SCAN was Cu₃SbSe₄, which is really a semiconductor, and there it missed measured coefficients by up to 370 μV/K."}, "notes": ["BoltzTraP2 interpolated the bands from 724 k-points that symmetry leaves distinct, and misses further points near the edges by about 2 meV.", "Each mass is that of one parabolic band with as many electrons and the same conductivity or Seebeck coefficient. Those are of the electrons alone, and count the undoped crystal's own among them.", "The values without an axis are for grains of all orientations side by side. In so low a symmetry the axes are the conductivity's principal ones, which are found anew at each doping and temperature.", "While one sign of carrier conducts, the coefficient depends on how the relaxation time changes with energy, and not on its length. The second set of values has scattering in proportion to the density of states, which in doped crystals missed measurements by more, nearly always falling short, and sometimes had the wrong sign. Among undoped semimetals it had the measured sign in CoSi, NbP, NbAs, TaAs and ScAs, but on r²SCAN's bands not in Fe₂VAl.", "Doping only moves the Fermi level in the static crystal's bands, which is crude at 10²¹ per cm³. Phonon drag and polarons are left out, and whether the crystal can be so doped or so heated isn't calculated."], "caution": "Some of these results are doubtful; see the notes after them.", "values": {"net_doping_per_cm3": [1e+18, 1e+19, 1e+20, 1e+21], "seebeck_coefficient_microvolt_per_K": {"300 K": [2, 1, -6, -30], "600 K": [9, 7, -6, -46], "900 K": [13, 12, 2, -48]}, "seebeck_coefficient_with_scattering_by_density_of_states_microvolt_per_K": {"300 K": [13, 13, 15, -1], "600 K": [14, 14, 15, 5], "900 K": [14, 14, 15, 15]}, "seebeck_coefficient_by_axis_microvolt_per_K": {"best conducting": {"300 K": [3, 2, -2, -30], "600 K": [13, 12, 0, -45], "900 K": [23, 22, 12, -43]}, "second": {"300 K": [8, 6, -18, -21], "600 K": [10, 7, -14, -35], "900 K": [8, 7, -7, -41]}, "third": {"300 K": [-14, -13, -1, -51], "600 K": [-12, -12, -12, -73], "900 K": [-11, -12, -17, -78]}}, "conductivity_over_relaxation_time_1e18_per_ohm_m_s": {"300 K": [14, 14, 14, 28], "600 K": [16, 16, 16, 26], "900 K": [19, 19, 19, 25]}, "conductivity_over_relaxation_time_by_axis_1e18_per_ohm_m_s": {"best conducting": {"300 K": [24, 24, 23, 41], "600 K": [26, 26, 26, 40], "900 K": [31, 31, 31, 39]}, "second": {"300 K": [12, 12, 13, 29], "600 K": [15, 15, 15, 27], "900 K": [17, 17, 17, 24]}, "third": {"300 K": [6.1, 6.1, 6.2, 12], "600 K": [7.1, 7.1, 7.2, 12], "900 K": [8.6, 8.6, 8.7, 13]}}, "undoped_seebeck_coefficient_microvolt_per_K": {"300 K": 2, "600 K": 9, "900 K": 14}, "undoped_seebeck_coefficient_with_scattering_by_density_of_states_microvolt_per_K": {"300 K": 13, "600 K": 14, "900 K": 14}, "undoped_seebeck_coefficient_by_axis_microvolt_per_K": {"best conducting": {"300 K": 3, "600 K": 14, "900 K": 23}, "second": {"300 K": 8, "600 K": 10, "900 K": 8}, "third": {"300 K": -15, "600 K": -12, "900 K": -11}}, "undoped_conductivity_over_relaxation_time_1e18_per_ohm_m_s": {"300 K": 14, "600 K": 16, "900 K": 19}, "undoped_conductivity_over_relaxation_time_by_axis_1e18_per_ohm_m_s": {"best conducting": {"300 K": 24, "600 K": 26, "900 K": 31}, "second": {"300 K": 12, "600 K": 15, "900 K": 17}, "third": {"300 K": 6.1, "600 K": 7.1, "900 K": 8.6}}, "undoped_carriers_of_each_sign_per_cm3": {"300 K": 1.1e+20, "600 K": 1.7e+20, "900 K": 2.5e+20}, "fermi_level_above_the_conduction_band_bottom_eV": {"300 K": [0.1, 0.11, 0.13, 0.32], "600 K": [0.1, 0.1, 0.13, 0.3], "900 K": [0.1, 0.1, 0.12, 0.28]}, "conductivity_mass_in_electron_masses": {"300 K": [0.49, 0.5, 0.56, 1.0], "600 K": [0.64, 0.65, 0.69, 1.1], "900 K": [0.84, 0.84, 0.87, 1.3]}, "seebeck_mass_in_electron_masses": {"300 K": [0.63, 0.63, 0.67, 1.0], "600 K": [0.77, 0.77, 0.8, 0.93], "900 K": [0.85, 0.86, 0.87, 0.9]}, "highest_power_factor_over_relaxation_time_1e10_W_per_m_K2_s": {"300 K": 2.8, "600 K": 5.6, "900 K": 5.8}, "doping_at_that_power_factor_per_cm3": {"300 K": 8e+20, "600 K": 9e+20, "900 K": 1e+21}, "seebeck_coefficient_at_that_power_factor_microvolt_per_K": {"300 K": -35, "600 K": -48, "900 K": -48}, "overlap_of_these_bands_eV": 0.24}, "structure": {"cell": {"a": 6.489, "b": 3.863, "c": 7.662, "beta": 90.76}, "sites": [["Hf", "1a", 0, 0, 0], ["Hf", "1b", 0.0871, 0.5, 0.3809], ["Ti", "1a", 0.5042, 0, 0.8724], ["Pd", "1a", 0.3988, 0, 0.259], ["Pd", "1a", 0.9094, 0, 0.6286], ["Pd", "1b", 0.1795, 0.5, 0.7508], ["Pd", "1b", 0.6928, 0.5, 0.1263], ["As", "1a", 0.3289, 0, 0.5752], ["As", "1a", 0.7995, 0, 0.3163], ["As", "1b", 0.2941, 0.5, 0.0612], ["As", "1b", 0.7616, 0.5, 0.8043]], "relaxed_in": "r²SCAN", "starting_structure": "a calculated one from the Open Quantum Materials Database"}, "ground_state": {"method": "r²SCAN", "program": "dft", "energy_above_hull_meV_per_atom": 5, "magnetic_order": "none"}, "notes_on_the_results": {"notes": ["The bands are r²SCAN's, corrected by a fit to HSE06's own levels at 54 k-points. Near the edges the fit misses a point that is left out of it by about 10 meV, on average.", "The bands have an overlap of 0.24 eV, against an overlap of 0.17 eV in r²SCAN with spin–orbit coupling. A narrow gap or an overlap can change much with the method, and these results with it. HSE06 was made self-consistent on a thin k-mesh, which can widen a narrow gap by about 0.05 eV.", "Within 0.3 eV of their bottom, the conduction bands have minima at a point near k = (0.05, 0, −0.42) (one valley, in one spin–orbit branch). Here k is in the reciprocal axes of the conventional cell. Valleys with a barrier of under 15 meV between them count as one. Where the coupling parts the spins, a valley that is named for a point may lie beside it.", "If the real crystal has a gap, even HSE06 may leave it too narrow or closed, since the structure was relaxed without one, which can move the bonds that set it.", "The undoped crystal's own electrons and holes change the coefficient by 10 μV/K or more up to 10²⁰ per cm³ at 300 K, up to 10²⁰ at 600 K and up to 10²¹ at 900 K, and the second set's often at heavier doping and lower temperature too. Those values, of which some even have their sign reversed, hang on the overlap, and on giving electrons and holes the same relaxation time.", "The undoped values hang on the overlap, and the coefficient above all on the assumption that electrons and holes have the same relaxation time.", "The highest power factor is sought among the dopings of 10¹⁷ to 10²¹ per cm³ that give the coefficient the carriers' own sign, and leave the Fermi level within 0.5 eV of the overlap. At 900 K it is still rising at one of those limits. At 300, 600 and 900 K its coefficient is under 100 μV/K in size, so the carriers' own conduction of heat would leave a poor thermoelectric.", "The remaining notes are on the crystal's structure and ground state.", "The ground state's bands, in r²SCAN, touch or overlap only slightly, and that functional can close a real gap."]}, "run_times": {"this_property": ["r²SCAN+SOC single point with band energies, 18 runs (11 atoms, 280 k-points): from 63 s (bands at 44 k-points) to 2.8 min (bands at 64 k-points) on 16 vCPUs, summing to 32 min.", "Gaussian-process model of a hybrid's correction to the bands, 4 runs: 3 to 5 s each on 4 vCPUs (AMD EPYC), summing to 16 s.", "HSE06+SOC single point with band energies, 7 runs (11 atoms, 30 k-points, bands at 6 k-points, light settings): 90 s to 3.5 min each on 32 vCPUs, summing to 19 min.", "BoltzTraP2, band interpolation and Boltzmann transport (11 atoms, 18 bands, 724 irreducible k-points): 40 s on 4 vCPUs (AMD EPYC).", "BoltzTraP2, band interpolation and search for valleys (11 atoms, 18 bands, 724 irreducible k-points): 25 s on 4 vCPUs (AMD EPYC).", "Together these used 19 vCPU-hours."]}}